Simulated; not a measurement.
{"property": "hyperfine couplings of a paramagnetic defect, as ESR and ENDOR would see them", "host": "β-Ga₂O₃", "formula": "Ga2O3", "defect": "a vacancy of Ga", "symbol": "v_Ga", "charge": 2, "spin_S": "3/2", "lies_on": "site 1 of Ga's 2 kinds (4 O at a mean 1.84 Å in the crystal)", "method": "Every coupling is calculated by DFT, and not measured, in the plane-wave PAW program VASP 6.6.1 (a patched build), with the tensors as in Szász, Hornos, Marsman and Gali (Phys. Rev. B 88, 075202). Each is under its method's name: the screened hybrid HSE06; DD-PBE0, an unscreened hybrid with a share of 1/ε∞ = 0.265 of exact exchange (with ε∞ from r²SCAN in our DFT code); the meta-GGA r²SCAN; or the GGA PBEsol. With less exact exchange a trapped carrier tends to spread further. The cell has 170 sites, on r²SCAN's lattice from our DFT code, with the Γ point alone, a cutoff of 405 eV and the PAW files Ga_d_GW and O. The starting structure and the spin came from an earlier search over sites, shapes and spins, in r²SCAN and HSE06 in our DFT code. HSE06 relaxed it at that spin, aiming at forces under 0.05 eV/Å. Each method was then made self-consistent at that one structure and spin, from HSE06's orbitals. The contact term includes VASP's perturbative term for the core's polarisation at O, which VASP finds with a GGA's potential in every method. It leaves out the frozen core's polarisation at Ga. No zero-field splitting is given, since this method can't give one for spins on heavier atoms or on separate anions. The calculation is scalar-relativistic, with no spin–orbit coupling, and so has no g shift and no orbital term. It has no vibrations either. Nuclear spins, moments and abundances are from EasySpin's table, after Stone (IAEA INDC(NDS)-0658 and 0650).", "lab_check": "For nuclei other than transition-metal guests' own, the method passed its check against 73 measured couplings of 45 centres: HSE06's median error in a coupling's size was 7%, with 65 within 30%. DD-PBE0's was 7%, r²SCAN's 10% and PBEsol's 19%. HSE06's median error in 16 measured quadrupole couplings' sizes was 8%, and 58 of 71 centres had the point group of their source's model. Signs weren't checked, and many of the measured values were read from abstracts or from others' tables. Another 8 measured centres have no finished calculation.", "known_error": "In tests in HSE06 on a few centres, the largest coupling of the atom with the most spin changed by up to 7% in a cell twice as large (5 centres, in SiC, AlN, Si₃N₄ and HfO₂), by up to 3% with a higher cutoff and finer grids (9 centres), and by under 1% when relaxed further (10). In the first two of those tests, weaker couplings changed by up to 11% and 6%. All of those were at the Γ point. For five more centres in smaller cells of InGaZnO₄, In₂O₃ and ZnO, three of them at a mean-value point, the higher cutoff and finer grids changed none by over 4%. In narrower gaps the spin reaches further, and the errors are larger: for Se⁺ in Si, in PBEsol, 512 sites on a mesh changed the nearest Si's coupling by about 20%, and a weaker one by over a factor of two. Each PAW file was tested on a few small radicals or free ions, against all-electron X2C in PySCF in the same functional, with the coupling's operator by our own code. Each isotope below has VASP's error in a for the worst test with s-like spin, and for the worst with pure p or d spin, whose a comes from polarisation alone, where there was such a test. Those errors are percentages of the all-electron HSE06 value, and a positive one lies on the side away from zero. With p or d spin, much of r²SCAN's and PBEsol's difference from HSE06 in a is this error in the core's treatment, so b and the atoms' spins compare the functionals more fairly. The field gradients weren't tested in that way. Quadrupole couplings of B, Zn, Ga, Ge and In may be somewhat off. Searching 61 defects again, with three times the random moves, found a lower state at 7 of their 183 stable charges (4%).", "definitions": "Couplings are for H = S·A·I, with the state's whole spin S, and include the sign of the isotope's magnetic moment. The isotropic part a is the contact term. The axial part b is half of the dipolar principal value of largest size, so an axial tensor has a + 2b along its axis and a − b across it. At g = 2, 28.0 MHz splits a line by 1 mT. Vzz is the electric field gradient's principal value of largest size, and η is |Vxx − Vyy|/|Vzz|. In the methods other than HSE06, b and Vzz are from the principal values whose axes lie nearest to HSE06's. An atom's spin is the net spin, in electrons, of all the space that is nearer to it than to any other atom, so a vacancy's is shared among its neighbours. The parts by angular momentum are those within its PAW sphere, which misses much of a diffuse orbital and can take in some of a neighbour's. Places are in Å from the defect's middle. They and the axes are in the Cartesian frame of the primitive cell below. A small v is a vacancy.", "notes": ["The search met a lower state, at this charge or another, in which the host had rearranged further or another defect had formed. That state wasn't taken as a start.", "The search left doubts about this state, such as whether the rearranged host holds its carrier as much as the defect does, or whether it's the lowest.", "Another state, with Sz = 1/2, was relaxed too, and in HSE06 lies 0.00 eV above this one, which is too close to tell which is the ground state. That one has opposed spins, and so is a mixture of spin states, whose own energies usually lie further apart."], "structure_in_HSE06": {"in_words": "One Ga lies between the sites, with 6 O at 1.85 to 2.22 Å. A 4-fold site of Ga is empty, 1.89 Å from the Ga. A 4-fold site of Ga is empty, 1.72 Å from the Ga. The two empty sites are 3.61 Å apart. Of the host's other atoms, these have drawn together: O–O from 2.95 to 1.31 Å. Of the host's other atoms, these have drawn apart: O–Ga from 1.94 to 2.96 Å and O–Ga from 1.94 to 2.83 Å. A host's atom between the sites, with an empty site beside it, has sometimes just swung aside, with its bonds whole.", "atoms_as_element_x_y_z_spin": ["Ga -0.01 0.00 0.07 -0.01", "O -0.71 -0.50 -2.81 0.63", "O -0.25 -1.19 -1.79 0.35", "O 1.14 0.00 3.37 0.95", "O -0.35 -1.51 1.09 0.01", "O 0.28 1.53 -1.13 0.50", "O -0.29 1.56 1.15 0.49", "O 1.92 -0.10 0.08 0.00", "O -2.01 0.05 -0.20 0.00"]}, "spin_on_all_atoms_by_element": {"HSE06": {"Ga": -0.05, "O": 3.05}, "DD-PBE0": {"Ga": -0.05, "O": 3.05}, "r²SCAN": {"Ga": -0.05, "O": 3.05}, "PBEsol": {"Ga": -0.03, "O": 3.03}}, "isotopes": {"⁶⁹Ga": {"I": "3/2", "γ/2π_MHz/T": 10.248, "Q_barn": 0.171, "natural_abundance_percent": 60.108, "tests_on_radicals": {"with s-like spin": {"all_electron_a_in_HSE06_MHz": 1783, "VASP's_error_percent": {"HSE06": -1, "r²SCAN": -3, "PBEsol": 0}}, "with pure p spin": {"all_electron_a_in_HSE06_MHz": -310, "VASP's_error_percent": {"HSE06": 22, "r²SCAN": 31, "PBEsol": 5}}, "VASP's_error_in_b_in_HSE06_percent": -2}}, "¹⁷O": {"I": "5/2", "γ/2π_MHz/T": -5.774, "Q_barn": -0.0256, "natural_abundance_percent": 0.038, "tests_on_radicals": {"with s-like spin": {"all_electron_a_in_HSE06_MHz": -275, "VASP's_error_percent": {"HSE06": 3, "r²SCAN": 15, "PBEsol": 6}}, "with pure p spin": {"all_electron_a_in_HSE06_MHz": -58.8, "VASP's_error_percent": {"HSE06": 5, "r²SCAN": 69, "PBEsol": 19}}, "VASP's_error_in_b_in_HSE06_percent": 2}}}, "about_the_shells": "No symmetry was imposed on the runs. The approximate point group has those of the crystal's operations that keep the nearby atoms within 0.07 Å (0.2 Å in a flexible network, if its bonds match), and the main spins and their couplings within 15%, in HSE06 or on a mesh if one was run. Spins and tensors are averaged over it, since the supercell and its k-point often have less symmetry than the defect. Where they split like nuclei by more than that, the group found is too low. A shell is the nuclei of one element that lie about as far from the defect's middle and whose principal values match within about 5% of the largest, by symmetry or by chance. Its values are their mean, and its place, neighbours and axis are those of one of them. Only the defect's own atoms, those with the most spin and the most strongly coupled are given, and none that lies nearly as close to the defect's image in the next cell. The values are for one frozen structure, whose spin can be gathered on fewer atoms than ESR finds. A real centre that hops or tunnels between like distortions shows their average, and one on another of the host's sites may differ.", "approximate_point_group": "C1", "shells": [{"nucleus": "⁶⁹Ga", "count": 1, "role": "the defect's own", "place_Å": "-0.01 0.00 0.07", "from_the_nearest_atom_with_the_most_spin_Å": 3.5, "neighbours": "6 O at 1.85 to 2.22 Å", "spin_on_each_atom": {"HSE06": -0.013, "DD-PBE0": -0.013, "r²SCAN": -0.011, "PBEsol": -0.007}, "spin_in_its_sphere_in_HSE06": {"s": -0.007, "p": -0.011, "d": 0.001}, "isotropic_a_MHz": {"HSE06": -39.6, "DD-PBE0": -40.4, "r²SCAN": -35.3, "PBEsol": -27.9}, "axial_b_MHz": {"HSE06": -0.88, "DD-PBE0": -0.93, "r²SCAN": -0.57, "PBEsol": -0.26}, "principal_values_in_HSE06_MHz": [-41.4, -39.1, -38.4], "axis_of_b_in_HSE06": "-0.03 1.00 -0.07", "quadrupole_coupling_eQVzz/h_MHz": {"HSE06": 33.9, "DD-PBE0": 34.1, "r²SCAN": 32.0, "PBEsol": 30.7}, "η_in_HSE06": 0.7}, {"nucleus": "¹⁷O", "count": 1, "role": "the one with the most spin in HSE06", "place_Å": "1.14 0.00 3.37", "neighbours": "2 Ga at 1.98 to 2.00 Å", "spin_on_each_atom": {"HSE06": 0.95, "DD-PBE0": 0.953, "r²SCAN": 0.921, "PBEsol": 0.817}, "spin_in_its_sphere_in_HSE06": {"s": 0.013, "p": 0.741}, "isotropic_a_MHz": {"HSE06": -14.9, "DD-PBE0": -15.3, "r²SCAN": -33.7, "PBEsol": -8.81}, "core's_part_of_a_in_HSE06_MHz": 39.0, "axial_b_MHz": {"HSE06": -45.4, "DD-PBE0": -45.6, "r²SCAN": -44.3, "PBEsol": -38.1}, "principal_values_in_HSE06_MHz": [-106, 30.9, 30.2], "axis_of_b_in_HSE06": "0.95 0.01 0.32", "quadrupole_coupling_eQVzz/h_MHz": {"HSE06": -15.0, "DD-PBE0": -15.0, "r²SCAN": -14.4, "PBEsol": -11.6}, "η_in_HSE06": 0.28}, {"nucleus": "¹⁷O", "count": 1, "place_Å": "-0.71 -0.50 -2.81", "from_the_nearest_atom_with_the_most_spin_Å": 6.47, "neighbours": "1 O at 1.31 Å", "spin_on_each_atom": {"HSE06": 0.627, "DD-PBE0": 0.63, "r²SCAN": 0.611, "PBEsol": 0.589}, "spin_in_its_sphere_in_HSE06": {"s": 0.011, "p": 0.522}, "isotropic_a_MHz": {"HSE06": -18.1, "DD-PBE0": -18.5, "r²SCAN": -28.3, "PBEsol": -8.52}, "core's_part_of_a_in_HSE06_MHz": 30.1, "axial_b_MHz": {"HSE06": -35.3, "DD-PBE0": -35.6, "r²SCAN": -33.7, "PBEsol": -29.2}, "principal_values_in_HSE06_MHz": [-88.7, 18.6, 15.7], "axis_of_b_in_HSE06": "0.92 -0.01 -0.40", "quadrupole_coupling_eQVzz/h_MHz": {"HSE06": 16.6, "DD-PBE0": 16.7, "r²SCAN": 15.9, "PBEsol": 14.1}, "η_in_HSE06": 0.73}, {"nucleus": "¹⁷O", "count": 2, "place_Å": "0.28 1.53 -1.13", "from_the_nearest_atom_with_the_most_spin_Å": 4.83, "neighbours": "3 Ga at 1.87 to 2.01 Å", "spin_on_each_atom": {"HSE06": 0.493, "DD-PBE0": 0.495, "r²SCAN": 0.46, "PBEsol": 0.413}, "spin_in_its_sphere_in_HSE06": {"s": 0.009, "p": 0.421}, "isotropic_a_MHz": {"HSE06": -15.8, "DD-PBE0": -15.9, "r²SCAN": -22.4, "PBEsol": -8.6}, "core's_part_of_a_in_HSE06_MHz": 23.0, "axial_b_MHz": {"HSE06": -26.7, "DD-PBE0": -26.9, "r²SCAN": -24.7, "PBEsol": -21.4}, "principal_values_in_HSE06_MHz": [-69.1, 11.0, 10.8], "axis_of_b_in_HSE06": "-0.15 0.22 0.96", "quadrupole_coupling_eQVzz/h_MHz": {"HSE06": -5.76, "DD-PBE0": -5.86, "r²SCAN": -4.85, "PBEsol": -3.58}, "η_in_HSE06": 0.85}, {"nucleus": "¹⁷O", "count": 1, "place_Å": "-0.25 -1.19 -1.79", "from_the_nearest_atom_with_the_most_spin_Å": 5.48, "neighbours": "1 O at 1.31 Å and 2 Ga at 2.01 to 2.22 Å", "spin_on_each_atom": {"HSE06": 0.346, "DD-PBE0": 0.344, "r²SCAN": 0.354, "PBEsol": 0.367}, "spin_in_its_sphere_in_HSE06": {"s": 0.006, "p": 0.284}, "isotropic_a_MHz": {"HSE06": -12.1, "DD-PBE0": -12.5, "r²SCAN": -17.6, "PBEsol": -6.18}, "core's_part_of_a_in_HSE06_MHz": 17.1, "axial_b_MHz": {"HSE06": -20.9, "DD-PBE0": -20.9, "r²SCAN": -20.9, "PBEsol": -20.1}, "principal_values_in_HSE06_MHz": [-54.0, 9.75, 7.85], "axis_of_b_in_HSE06": "0.91 -0.05 -0.41", "quadrupole_coupling_eQVzz/h_MHz": {"HSE06": -13.6, "DD-PBE0": -13.7, "r²SCAN": -13.5, "PBEsol": -12.6}, "η_in_HSE06": 0.43}, {"nucleus": "⁶⁹Ga", "count": 1, "place_Å": "0.79 1.53 4.58", "from_the_nearest_atom_with_the_most_spin_Å": 1.98, "neighbours": "6 O at 1.90 to 2.11 Å", "spin_on_each_atom": {"HSE06": -0.007, "DD-PBE0": -0.007, "r²SCAN": -0.008, "PBEsol": -0.007}, "spin_in_its_sphere_in_HSE06": {"s": -0.005, "p": -0.008, "d": 0.001}, "isotropic_a_MHz": {"HSE06": -27.1, "DD-PBE0": -26.9, "r²SCAN": -28.8, "PBEsol": -31.0}, "axial_b_MHz": {"HSE06": -0.34, "DD-PBE0": -0.35, "r²SCAN": -0.43, "PBEsol": -0.32}, "principal_values_in_HSE06_MHz": [-27.8, -26.9, -26.6], "axis_of_b_in_HSE06": "-0.24 0.79 0.57", "quadrupole_coupling_eQVzz/h_MHz": {"HSE06": 17.8, "DD-PBE0": 17.9, "r²SCAN": 16.7, "PBEsol": 15.4}, "η_in_HSE06": 0.18}, {"nucleus": "⁶⁹Ga", "count": 1, "place_Å": "0.79 -1.57 4.57", "from_the_nearest_atom_with_the_most_spin_Å": 2.0, "neighbours": "6 O at 1.92 to 2.09 Å", "spin_on_each_atom": {"HSE06": -0.007, "DD-PBE0": -0.007, "r²SCAN": -0.008, "PBEsol": -0.007}, "spin_in_its_sphere_in_HSE06": {"s": -0.005, "p": -0.008}, "isotropic_a_MHz": {"HSE06": -25.7, "DD-PBE0": -25.5, "r²SCAN": -27.1, "PBEsol": -29.2}, "axial_b_MHz": {"HSE06": -0.29, "DD-PBE0": -0.3, "r²SCAN": -0.36, "PBEsol": -0.2}, "principal_values_in_HSE06_MHz": [-26.3, -25.5, -25.4], "axis_of_b_in_HSE06": "0.23 0.80 -0.56", "quadrupole_coupling_eQVzz/h_MHz": {"HSE06": 12.2, "DD-PBE0": 12.3, "r²SCAN": 11.4, "PBEsol": 10.7}, "η_in_HSE06": 0.16}, {"nucleus": "⁶⁹Ga", "count": 2, "place_Å": "-0.76 2.99 -1.67", "from_the_nearest_atom_with_the_most_spin_Å": 6.17, "neighbours": "4 O at 1.83 to 1.87 Å", "spin_on_each_atom": {"HSE06": -0.005, "DD-PBE0": -0.005, "r²SCAN": -0.004, "PBEsol": -0.002}, "spin_in_its_sphere_in_HSE06": {"s": -0.003, "p": -0.006, "d": 0.003}, "isotropic_a_MHz": {"HSE06": -16.0, "DD-PBE0": -15.9, "r²SCAN": -16.9, "PBEsol": -13.9}, "axial_b_MHz": {"HSE06": 0.34, "DD-PBE0": 0.34, "r²SCAN": 0.41, "PBEsol": 0.41}, "principal_values_in_HSE06_MHz": [-16.3, -16.2, -15.3], "axis_of_b_in_HSE06": "-0.15 0.03 0.99", "quadrupole_coupling_eQVzz/h_MHz": {"HSE06": -22.4, "DD-PBE0": -22.5, "r²SCAN": -21.3, "PBEsol": -20.7}, "η_in_HSE06": 0.45}], "agreement_between_methods": {"about": "Each is against HSE06. The overlap is 1 − Σ|s − s′|/Σ(|s| + |s′|) over all atoms, and is 1 where their spins are the same. The counts and the mean are over the shells above that have a principal value of 5 MHz or more in HSE06, and the mean is of the changes' sizes, in the principal value whose axis lies nearest to that of HSE06's largest. DD-PBE0 has nearly HSE06's share of exact exchange in this host, so their agreement is little test.", "DD-PBE0": {"overlap_of_the_atoms'_spins": 1.0, "shells_with_the_same_sign_of_a": "8 of 8", "same_strongest_shell": true, "mean_change_in_the_largest_principal_value_percent": 1}, "r²SCAN": {"overlap_of_the_atoms'_spins": 0.96, "shells_with_the_same_sign_of_a": "8 of 8", "same_strongest_shell": true, "mean_change_in_the_largest_principal_value_percent": 9}, "PBEsol": {"overlap_of_the_atoms'_spins": 0.89, "shells_with_the_same_sign_of_a": "8 of 8", "same_strongest_shell": true, "mean_change_in_the_largest_principal_value_percent": 19}}, "host_crystal": {"space_group": "C2/m", "primitive_cell_Å": ["0.0000 3.0398 0.0000", "-1.3888 0.0000 5.6410", "6.1283 -1.5199 0.0022"], "supercell_matrix": [[-2, -2, -1], [-4, 1, 0], [1, -1, -2]], "nearest_image_Å": 12.6}, "run_times": ["a rough start in PBEsol or PBEsol+U, an HSE06 relaxation, and the couplings in HSE06 and then in the three other methods, in VASP (169 atoms): 15,363 s on 32 vCPUs (AMD EPYC).", "a rough start in PBEsol or PBEsol+U and an HSE06 relaxation of the other state, in VASP (169 atoms): 9,222 s on 32 vCPUs (AMD EPYC)."]}